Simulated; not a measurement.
{"material": "amorphous Zr₀.₈Si₀.₂O₂ on 4H-SiC", "family": "amorphous insulators on GaN and silicon carbide", "design": {"channel": "4H-SiC", "host": "Zr", "guest": "Si", "share": 0.2, "nitrogen": 0}, "what": "one cell of amorphous Zr₀.₈Si₀.₂O₂", "formula": "Zr28O70Si7", "method": "Quenched from the melt with the learned potential PET-MAD, which also gave the vibrations, and relaxed with its cell in r²SCAN (our DFT code). The gap with vibrations is from one snapshot, so its difference from the gap at rest is noisy. A gap is at Γ. It passes over one filled level for every 20 anions, and up to as many empty ones that are spread over fewer than ten atoms. The optical permittivity is from r²SCAN in VASP.", "check_against_measurements": {"summary": "Barriers for holes were compared with 18 photoemission values from three groups, mostly of simple oxides on GaN. A change of insulator within one group's values was 0.63 eV off, against 1.03 eV for predicting no change, but among the metal oxides alone it was hardly better than predicting no change. Barriers for electrons failed the same check (1.6 eV off, no better than no change), and oxynitrides, the interface's own dipole and the other properties are unchecked.", "properties": {"barrier for holes": {"bar": "missed, with an error in a change of 0.63 eV, where 0.5 was allowed and predicting no change gives 1.03", "least_change_taken_as_resolved": "0.65 eV"}}, "failed": {"barrier for electrons": "an error in a change of 1.63 eV, against a bar of 0.50 and 1.60 for predicting no change"}}, "known_limit": "Against 12 measured cases on GaN and SiC, ten of this method's conduction edges were within about 0.8 eV, as often high as low. MgO's was about 3 eV too low, and that of an oxide of Al and Ti 1.5 eV too high. So a change in the barrier for electrons between insulators was no better than predicting none.", "caveats": ["By our own rule, a cell is partly crystallised if its cations' strongest Bragg peak is over half a perfect crystal's. Glassy ones have 0.15 to 0.4 of it, and some lie between.", "The hybrid's gaps of these glasses can miss those of real films by about 2 eV either way. Silica's is 9.9 eV against a measured 8.9 (Afanas'ev and Stesmans, 2000), and MgO's barriers on GaN are 2.3 eV for holes and 0.1 for electrons, against a measured 1.2 and 2.8 (Supardan and colleagues, 2019)."], "quench_ps": 13.8, "partly_crystallised": false, "density_g_cm3": 4.387, "optical_permittivity_zz": 3.801, "gap_ev": {"r2scan": 4.464, "hse06": 5.559, "dielectric_dependent_pbe0": 6.457, "dielectric_dependent_pbe0_with_vibrations": 6.169}, "cations": {"Si": {"anions_around": 4.0, "median_bond_angstrom": 1.629}, "Zr": {"anions_around": 6.071, "median_bond_angstrom": 2.105}}, "largest_force_left_ev_angstrom": 0.044, "structure_from_learned_potential": {"lattice_angstrom": [[11.414, 0.0, 0.0], [0.0, 11.414, 0.0], [0.0, 0.0, 11.414]], "sites_fractional": [["Si", 0.0727, 0.0759, 0.1355], ["O", 0.2447, 0.6171, 0.4743], ["O", 0.6917, 0.9755, 0.6245], ["Zr", 0.4375, 0.1913, 0.976], ["O", 0.6159, 0.6336, 0.7996], ["O", 0.5324, 0.2429, 0.6083], ["O", 0.2329, 0.9576, 0.8424], ["O", 0.0764, 0.3523, 0.8279], ["O", 0.1561, 0.0742, 0.2536], ["O", 0.023, 0.8791, 0.8427], ["O", 0.1677, 0.7691, 0.9907], ["O", 0.2837, 0.1764, 0.4248], ["O", 0.9668, 0.8728, 0.5135], ["O", 0.3812, 0.2473, 0.1438], ["Zr", 0.573, 0.0798, 0.3065], ["Si", 0.5117, 0.7329, 0.7812], ["Zr", 0.7843, 0.5745, 0.7338], ["O", 0.7785, 0.8618, 0.39], ["Si", 0.624, 0.6383, 0.2836], ["Zr", 0.7997, 0.1561, 0.1878], ["O", 0.1835, 0.5398, 0.6755], ["Zr", 0.0888, 0.7297, 0.1724], ["Zr", 0.9741, 0.4246, 0.2797], ["O", 0.7642, 0.6705, 0.2628], ["O", 0.7799, 0.9309, 0.8484], ["O", 0.6011, 0.6476, 0.4236], ["O", 0.7856, 0.6684, 0.5903], ["Zr", 0.5146, 0.3505, 0.2276], ["O", 0.2582, 0.6498, 0.1648], ["O", 0.1931, 0.4066, 0.173], ["O", 0.1248, 0.0859, 0.6665], ["O", 0.8968, 0.0219, 0.6695], ["Zr", 0.3548, 0.9837, 0.4521], ["Zr", 0.1025, 0.3781, 0.0169], ["O", 0.4239, 0.9764, 0.2766], ["Zr", 0.0663, 0.9174, 0.6546], ["O", 0.0779, 0.586, 0.2752], ["O", 0.4498, 0.1174, 0.8115], ["O", 0.216, 0.4982, 0.9387], ["Zr", 0.2345, 0.2497, 0.2552], ["Si", 0.1493, 0.6416, 0.5809], ["O", 0.9456, 0.0312, 0.188], ["Si", 0.9704, 0.3425, 0.7288], ["Zr", 0.5594, 0.8799, 0.0341], ["Zr", 0.0632, 0.9382, 0.3614], ["Zr", 0.5383, 0.0823, 0.6555], ["O", 0.9112, 0.4656, 0.7011], ["Zr", 0.4072, 0.3122, 0.5102], ["O", 0.269, 0.2748, 0.642], ["O", 0.6883, 0.1238, 0.7779], ["Zr", 0.7344, 0.2631, 0.8825], ["Zr", 0.3193, 0.6395, 0.9925], ["Zr", 0.7992, 0.8351, 0.2076], ["Zr", 0.1116, 0.1897, 0.5118], ["O", 0.5983, 0.504, 0.2392], ["O", 0.106, 0.322, 0.3696], ["O", 0.5261, 0.0371, 0.4741], ["O", 0.5163, 0.249, 0.3706], ["O", 0.1907, 0.8434, 0.2608], ["O", 0.4847, 0.7486, 0.645], ["O", 0.5052, 0.0433, 0.0332], ["O", 0.0225, 0.6339, 0.5225], ["O", 0.5637, 0.755, 0.2178], ["O", 0.8744, 0.5115, 0.3838], ["O", 0.7045, 0.4324, 0.8323], ["O", 0.2743, 0.2341, 0.8989], ["O", 0.5408, 0.8469, 0.8599], ["O", 0.724, 0.8013, 0.0396], ["Zr", 0.2502, 0.5341, 0.3079], ["O", 0.0954, 0.2119, 0.0994], ["O", 0.626, 0.2164, 0.1881], ["O", 0.9437, 0.7972, 0.0864], ["O", 0.4046, 0.7981, 0.0634], ["O", 0.4318, 0.4783, 0.5409], ["O", 0.8103, 0.2027, 0.0216], ["O", 0.0215, 0.2969, 0.6057], ["O", 0.3514, 0.3841, 0.3308], ["O", 0.3665, 0.0302, 0.6269], ["O", 0.4166, 0.4159, 0.7892], ["O", 0.8756, 0.2847, 0.2601], ["O", 0.3817, 0.814, 0.4315], ["O", 0.4505, 0.5274, 0.0338], ["O", 0.6862, 0.9797, 0.1847], ["Zr", 0.3796, 0.7874, 0.246], ["Zr", 0.8202, 0.9959, 0.4896], ["O", 0.8784, 0.2557, 0.7882], ["O", 0.4045, 0.6578, 0.8412], ["O", 0.9822, 0.0871, 0.4384], ["O", 0.1117, 0.988, 0.0335], ["Zr", 0.8675, 0.8053, 0.9285], ["O", 0.9746, 0.4505, 0.0937], ["Zr", 0.8745, 0.6774, 0.4426], ["Zr", 0.245, 0.4114, 0.7683], ["Zr", 0.2751, 0.1132, 0.7628], ["Si", 0.1395, 0.895, 0.9278], ["O", 0.1602, 0.7697, 0.6436], ["O", 0.4021, 0.6233, 0.3177], ["O", 0.1773, 0.962, 0.4895], ["O", 0.5641, 0.3105, 0.961], ["Si", 0.7736, 0.014, 0.7384], ["O", 0.969, 0.7948, 0.2998], ["O", 0.8726, 0.6578, 0.8525], ["Zr", 0.534, 0.4853, 0.8853], ["Zr", 0.4444, 0.6507, 0.5014], ["O", 0.7416, 0.1006, 0.3715]]}, "structure_after_r2scan": {"lattice_angstrom": [[11.721, 0.033, 0.116], [0.033, 10.919, 0.265], [0.116, 0.265, 11.457]], "sites_fractional": [["Si", 0.0548, 0.0854, 0.1138], ["O", 0.2503, 0.6232, 0.4964], ["O", 0.6978, 0.9742, 0.6028], ["Zr", 0.4307, 0.1841, 0.9691], ["O", 0.6124, 0.6331, 0.804], ["O", 0.5395, 0.2325, 0.6178], ["O", 0.2322, 0.9384, 0.8514], ["O", 0.0588, 0.364, 0.8388], ["O", 0.1423, 0.0956, 0.2261], ["O", 0.0188, 0.8661, 0.8472], ["O", 0.164, 0.7493, 0.9967], ["O", 0.2922, 0.1797, 0.4261], ["O", 0.976, 0.8778, 0.5041], ["O", 0.383, 0.2458, 0.1343], ["Zr", 0.5768, 0.093, 0.3055], ["Si", 0.5071, 0.7328, 0.788], ["Zr", 0.7786, 0.5769, 0.7371], ["O", 0.798, 0.8841, 0.3837], ["Si", 0.6281, 0.6606, 0.284], ["Zr", 0.7971, 0.1821, 0.1815], ["O", 0.1819, 0.5318, 0.6927], ["Zr", 0.079, 0.7064, 0.1694], ["Zr", 0.9909, 0.4338, 0.3001], ["O", 0.7635, 0.6926, 0.2647], ["O", 0.7829, 0.8512, 0.7931], ["O", 0.5971, 0.6656, 0.4225], ["O", 0.7902, 0.68, 0.5905], ["Zr", 0.5101, 0.379, 0.2061], ["O", 0.2524, 0.6278, 0.1748], ["O", 0.1562, 0.3694, 0.1734], ["O", 0.1294, 0.0752, 0.6712], ["O", 0.8951, 0.0174, 0.6647], ["Zr", 0.3573, 0.9902, 0.4539], ["Zr", 0.071, 0.3975, 0.0238], ["O", 0.4205, 0.9936, 0.2793], ["Zr", 0.0579, 0.9136, 0.6548], ["O", 0.0891, 0.5896, 0.3148], ["O", 0.451, 0.1023, 0.8121], ["O", 0.2156, 0.4787, 0.9514], ["Zr", 0.254, 0.2468, 0.2524], ["Si", 0.1511, 0.6409, 0.598], ["O", 0.9364, 0.0358, 0.1846], ["Si", 0.9674, 0.3444, 0.7334], ["Zr", 0.5577, 0.8705, 0.0358], ["Zr", 0.0726, 0.9441, 0.3508], ["Zr", 0.5418, 0.0592, 0.6586], ["O", 0.9028, 0.4685, 0.6951], ["Zr", 0.4214, 0.3001, 0.5115], ["O", 0.276, 0.2638, 0.6435], ["O", 0.6907, 0.077, 0.7886], ["Zr", 0.7253, 0.2423, 0.8625], ["Zr", 0.3167, 0.6219, 0.0089], ["Zr", 0.8153, 0.8609, 0.2031], ["Zr", 0.1242, 0.1968, 0.5181], ["O", 0.6011, 0.5245, 0.2383], ["O", 0.1329, 0.3485, 0.3924], ["O", 0.5264, 0.0422, 0.4732], ["O", 0.5132, 0.2597, 0.3622], ["O", 0.1936, 0.8421, 0.2577], ["O", 0.4789, 0.7514, 0.6524], ["O", 0.5029, 0.037, 0.0426], ["O", 0.0277, 0.6378, 0.5412], ["O", 0.5596, 0.7745, 0.2123], ["O", 0.8812, 0.5171, 0.3944], ["O", 0.6876, 0.4193, 0.8038], ["O", 0.2696, 0.2156, 0.8906], ["O", 0.5364, 0.8519, 0.8595], ["O", 0.7304, 0.8271, 0.0376], ["Zr", 0.25, 0.5346, 0.3427], ["O", 0.0424, 0.2125, 0.0425], ["O", 0.6299, 0.2454, 0.1852], ["O", 0.9447, 0.7963, 0.0834], ["O", 0.401, 0.7835, 0.0655], ["O", 0.4321, 0.4734, 0.5289], ["O", 0.7933, 0.2046, 0.0105], ["O", 0.0381, 0.3008, 0.6206], ["O", 0.3541, 0.3926, 0.3055], ["O", 0.3741, 0.012, 0.6298], ["O", 0.4066, 0.4078, 0.7972], ["O", 0.9011, 0.3144, 0.2158], ["O", 0.3788, 0.8168, 0.4318], ["O", 0.4529, 0.4959, 0.0464], ["O", 0.6975, 0.0052, 0.1924], ["Zr", 0.3678, 0.7969, 0.2454], ["Zr", 0.8334, 0.0211, 0.4783], ["O", 0.8729, 0.2466, 0.779], ["O", 0.4091, 0.6488, 0.8579], ["O", 0.9937, 0.1091, 0.4345], ["O", 0.1019, 0.9776, 0.0336], ["Zr", 0.8663, 0.7802, 0.9308], ["O", 0.0057, 0.5364, 0.117], ["Zr", 0.8891, 0.6894, 0.4507], ["Zr", 0.2379, 0.3887, 0.7816], ["Zr", 0.2809, 0.0916, 0.7616], ["Si", 0.1306, 0.8815, 0.9322], ["O", 0.1631, 0.7725, 0.6571], ["O", 0.397, 0.6313, 0.3248], ["O", 0.1797, 0.9751, 0.4778], ["O", 0.5641, 0.2944, 0.9494], ["Si", 0.7729, 0.9784, 0.7219], ["O", 0.9773, 0.7969, 0.2946], ["O", 0.8589, 0.6159, 0.8829], ["Zr", 0.529, 0.4737, 0.881], ["Zr", 0.4476, 0.658, 0.5043], ["O", 0.7453, 0.1328, 0.3697]]}, "run_times": ["r²SCAN and HSE06 on the channel's crystal in our DFT code (8 atoms): 8 s on 16 vCPUs (Intel Xeon).", "melt, quench and vibrations of the glass with PET-MAD, 6 runs (105 atoms): 1,976 to 2,163 s each on 4 vCPUs (AMD EPYC).", "r²SCAN relaxation of the glass in our DFT code, 6 runs (105 atoms): 172 to 545 s each on 16 vCPUs (AMD EPYC, Intel Xeon).", "levels of the glass in our DFT code, once with HSE06 and twice with dielectric-dependent PBE0, 6 runs (105 atoms): 219 to 463 s each on 16 vCPUs (AMD EPYC, Intel Xeon).", "melt and quench of the insulator on the channel with PET-MAD, 10 runs (270 atoms): 1,200 to 1,370 s each on 16 vCPUs (AMD EPYC).", "r²SCAN relaxation of the stack in our DFT code, 10 runs (366 atoms): 164 to 608 s each on 16 vCPUs (AMD EPYC, Intel Xeon)."]}